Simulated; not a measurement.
{"formula": "TmCu4Ag", "space_group": "F-43m", "property": "optical response and colour of a metal", "method": {"name": "r²SCAN", "program": "our DFT code", "known_error": "In our tests on 21 metals, its reflectance near 633 nm missed the measured one by 4 percentage points in the median, but by 19 to 28 in copper, TiN and AuAl₂, and in an earlier test by 38 in VN."}, "notes": ["The spectrum is that of independent particles, without local fields or spin–orbit coupling. The free electrons' damping isn't calculated, but taken as 0.1 eV. The transitions between bands are smeared by 0.1 eV, and their lifetimes, which would smooth peaks and dips, are left out.", "A reflectance is a flat surface's at normal incidence, and the colour is that of its mirror reflection in daylight. They and ε are means over polarisations. The film is free-standing and has that mean ε, and the sunlight is AM1.5G. The sphere is far smaller than the wavelength, and a value for a range is a mean over photon energy. The dip is the lowest clear local minimum from 390 to 750 nm, and its place is only rough.", "r²SCAN puts the filled d bands of Cu too high, so any transitions from them begin too low, in a true metal by some tenths of an eV. The 4f electrons of Tm are held in the core, so every transition from or to them is missing.", "The lowest plasmon is taken as the first energy at which ε₁ rises through zero with an ε₂ under 2, or under 5 if that zero is sharp. The strongest peak of energy loss can lie far higher. Over 8 eV ε₁ often grazes zero, so the plasmon can be many eV wide, and another zero could have counted. Its energy hasn't been tested against measurement.", "The remaining notes are on the crystal's structure and ground state.", "Tm is calculated as trivalent, with its 4f electrons held in the core, so their moment and levels are left out. Its PAW file is pslibrary's, regenerated with an added f projector that was set by agreement with VASP."], "values": {"unscreened_plasma_energy_of_free_electrons_eV": 4.05, "lowest_plasmon_eV": 10.24, "interband_onset_eV": null, "reflectance_percent": {"450 nm": 54, "550 nm": 63, "633 nm": 56, "650 nm": 54}, "permittivity_at_633_nm": {"ε1": -1.4, "ε2": 22}, "dip_in_reflectance": {"wavelength_nm": 740, "reflectance_percent": 49}, "interband_ε2": {"0.5 eV": 152, "0.75 eV": 54, "1 eV": 20, "1.25 eV": 11, "1.5 eV": 11, "2 eV": 22, "3 eV": 8.5, "5 eV": 5.0}, "plasmonic_quality_−ε1/ε2_at_633_nm": 0.06, "colour_CIELAB": {"L*": 82, "a*": -5, "b*": 6, "C*": 8}, "sunlight_absorbed_by_an_opaque_piece_percent": 35, "daylight_through_a_10_nm_film_percent": 25, "absorption_of_a_small_sphere_in_water_um2_per_um3": {"400 to 700 nm": 21, "700 to 1350 nm": 7.1}, "mean_interband_ε2_from_800_to_2500_nm": 36}, "structure": {"cell": {"a": 7.028}, "sites": [["Tm", "4a", 0, 0, 0], ["Cu", "16e", 0.6242, 0.6242, 0.6242], ["Ag", "4c", 0.25, 0.25, 0.25]], "relaxed_in": "r²SCAN", "starting_structure": "a calculated one from the Materials Project"}, "ground_state": {"method": "r²SCAN", "program": "our DFT code", "energy_above_hull_meV_per_atom": 0, "magnetic_order_without_4f_moments": "none"}, "notes_on_the_results": {"notes": ["The mean ε₁ first rises through zero at 1.69 eV, but with an ε₂ of 15 that is too damped to count as a plasmon. The lowest zero that is sharp, or has little loss, is the plasmon at 10.24 eV.", "Up to 8 eV, the mean ε₂ of the transitions between bands has local peaks of 22 at 2.0 eV, 9.4 at 4.4 eV and 6.7 at 5.5 eV. It is already over 1 at 0.3 eV, the lowest energy that is looked at, so no onset is given. A clear window, in which it stays under 1 just above the plasmon, is looked for only where the plasmon lies under 5 eV.", "Between 0.5 and 5 eV, a small sphere of it in water absorbs with its most prominent peak at 4.93 eV, where its cross-section for each volume is 97 μm² per μm³ and ε is −2.3 + 5.2i. The sphere's plasmon needs ε₁ near −3.5 and a small ε₂."]}, "run_times": {"this_property": ["Our DFT code, r²SCAN single point with independent-particle optics (6 atoms, 9×9×9 k-mesh, 33 empty bands): 13 min on 4 vCPUs (AMD EPYC)."]}}